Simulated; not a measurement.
{"title": "Selective deposition: binding and first reactions of AlHMe₂ [hydridodimethylaluminium] on amorphous Si₃N₄ with 4.3 NH₂ and 4.3 NH per nm²", "notation": "A star marks what is bound to the surface. Me is methyl.", "series": [{"series": "Selective deposition: AlHMe₂ [hydridodimethylaluminium] on each surface", "what_changes": "the surface"}, {"series": "Selective deposition: each precursor on amorphous Si₃N₄ with 4.3 NH₂ and 4.3 NH per nm²", "what_changes": "the precursor"}], "method": {"slab": "The slab was cut from a glass that learned NEP potentials quenched from the melt, and that r²SCAN+rVV10 relaxed to zero stress. Its lower part is held, and the cut bonds there are capped with H. The learned PET-MAD-S 1.6 annealed both the glass and the slab's top, and r²SCAN+rVV10 then chose among several forms. For this record DFT relaxed all but the 39 held atoms of the slab's 105 (Si₃₁N₄₆H₂₈), in a periodic cell of 10.73 by 10.87 Å at 87° (1.16 nm²) that is 30 Å high.", "dft": "Plane-wave PAW DFT, with a cutoff of 510 eV (around which the plane waves fade out), the Γ point alone, Gaussian smearing of 0.01 eV and a dipole correction. Each gas is one molecule in a box, at the same cutoff. Structures were converged on r²SCAN+rVV10's own forces, to 0.03 eV/Å unless a doubt says otherwise, by our optimiser, in which a learned potential only chooses the next point. Each energy is then a single point with a search for lower electronic states, magnetic ones included. The values in HSE06-D3(BJ), optB88-vdW, rev-vdW-DF2 and ωB97M-V are such single points on r²SCAN+rVV10's structures, and not those methods' own minima or saddles.", "search_for_poses": "Poses of the whole molecule were proposed by the learned potential PET-MAD-S 1.6.0 and another learned potential, from 240 starts and by brief heating. DFT relaxed 6 of the lowest. The bound state is the lowest that stayed whole, of those and of the reactions' own starts, and a lower one may exist.", "search_for_reactions": "The sorts of reaction were chosen by rule, from the molecule's groups and the face's sites. Each was searched with the potential PET-MAD (PET-MAD-S 1.6, learned from r²SCAN without spin), with D3(BJ) added, from many docked starts at a few sites of each kind and from the lowest poses, by climbing from half-made bonds and by driving them. A second search with a learned potential proposed further paths. DFT followed the likeliest paths of the likeliest sorts, going by their tops and by how firmly their products are held. A product is its own path's, and a lower one may lie at another site. A saddle has a negative curvature in DFT, and was followed down on both sides. No barrier was searched for between the gas, the bound state and a path's own start, unless its outcome or doubts say so. A lower path, or another reaction altogether, may exist.", "warnings": "The optimiser's points go through the program's interface for dynamics, which can warn of a trajectory's energy whenever the search jumps to an unrelated structure. A real change of electronic state at a given structure shows against its single point, and is then listed as a doubt.", "states": "All of these are r²SCAN+rVV10's, unless a key names another method. An atom's number is its place in the cell, and a bonded neighbour is any atom within about 1.3 times the sum of the covalent radii, which at a saddle can be a mere contact. Energies count from the surface before the step, with any arriving gas far away. An imaginary wavenumber is from DFT's curvature along a direction that the optimiser's model gave, so its size is a lower limit. A slab's gap and edges are those of the whole thin slab at its k-points, surface states and underside included, so they aren't the material's own. Where a molecule has no bound empty level, its LUMO is a state of its box. The dipole is the whole cell's, and is positive where its positive end is on top. Lists of vibrations hold the other atoms still, and so can give a smaller imaginary one. Positions are those of the molecule and the atoms that hold it, with the vacuum along +z."}, "known_errors": ["This method's transition states missed our check against measurements: r²SCAN+rVV10 put 18 of 19, mostly of small molecules on silicon and metals, lower against the gas than experiments do, and was off by 0.38 eV on average (76% of their mean size, or 3.7 decades in a rate at 250 °C), and rev-vdW-DF2 by 0.30 eV (59%). A second check judged r²SCAN+rVV10's mean errors by pass marks that we fixed beforehand. Its measurements are mostly of small molecules, and its desorptions mostly of weakly bound ones, near 200 K. The 55 free-energy barriers to desorption from metals were 22% off, mostly too high, which passes, but is no better than guessing one value for all (rev-vdW-DF2 was 30% off, mostly too low, and misses). Without Au and Ag r²SCAN+rVV10's error is 32%, which would miss. The 31 on bare oxides and graphite were 18% off, which passes (rev-vdW-DF2 was 29% off, and misses). The 20 prefactors of desorption were 1.5 decades off, mostly too high, which only just passes, but is no better than guessing one value for all. The 16 free-energy barriers to a first reaction on metals were 26% off, mostly too low, which misses (rev-vdW-DF2 was 26% off, mostly too low, and misses). The 14 free-energy barriers to a layer's decomposition on metals were 51% off, mostly too high, which misses, and is no better than guessing one value for all (rev-vdW-DF2 was 50% off, and misses). The worst was four times too high, in a perfect layer that left its fragments no free site, and 3 more layers gave no value. The 10 chances that a precursor reacts at a collision were 4.2 decades off, too high in 8, which misses, and is no better than guessing one value for all (rev-vdW-DF2 was 4.0 decades off, too high in 8, and misses). About half of those references are our estimates from the dose that saturates a face, whereas the calculation is for its best site. The 12 chances that H₂ or CH₄ reacts at a collision with a metal were 1.6 decades off, too high in 12, which passes (rev-vdW-DF2 was 1.0 decades off, too high in 10, and passes). The 43 full layers' densities were 27% off, which misses. On metals the outcome was right for 42 of 43 molecules that react on heating, and 18 of 27 that leave whole, which misses. Another 5 of its slowest cases hadn't ended. No rate was checked for a precursor of Mo, Ru or Hf, on a native oxide, or for any precursor on a layer.", "In r²SCAN+rVV10, 39 bound states moved by 0.02 eV on average (1% of the binding), and by 0.2 eV at most. The tops of 34 fastest reactions moved by 0.11 eV (11% of the barrier): four were lower by 0.1 to 0.5 eV, and three were higher, the worst by 0.8 and 1.2 eV. Once a slower reaction's top fell by 0.5 eV, which made it the fastest. Both searches share their potentials and their rules for sites, so they can miss the same path.", "Outside the rates, energies are electronic ones, extrapolated to no smearing, with no zero-point, thermal or entropy terms and no spin–orbit coupling. They hold for this slab and coverage, and the slab's size wasn't varied for this case.", "The face is one ideal slab, without steps, defects or impurities other than any that its description names, and it carries one such molecule in each cell.", "These are calculated steps on ideal slabs, and no forecast of whether or where a film grows, even where the methods agree. A rule that we built on such steps called 22 of 50 published cases of selective deposition rightly (44%), where always saying “no selectivity” gets 25.", "The Si₃N₄ slab isn't in its lowest form. The values here count from the slab as it was prepared, unless they say otherwise."], "doubts": ["This is one patch of 1.2 nm² of one glass, whose sites differ from each other and from other patches'. Its top has tetrahedra that share an edge, which may be unusually reactive."], "binding": {"value": {"quantity": "adsorption energy, which is negative where it binds. With its sign turned it's the barrier to desorption, if none lies in the way of adsorption", "eV": {"r²SCAN+rVV10": -1.87, "HSE06-D3(BJ)": -1.98, "optB88-vdW": -1.84, "rev-vdW-DF2": -1.7, "ωB97M-V": -1.88}, "agreement": "The slab's 5 methods with dispersion agree on the sign, and span 0.28 eV, or 15% of r²SCAN+rVV10's value."}, "relaxed_poses_above_the_lowest_in_r²SCAN+rVV10_eV": "0.00, 0.05, 0.07, 0.18, 0.23, 0.32 (it reacted). These are the relaxations' own energies, before any search for a lower magnetic state.", "held_by": "1 bond between its Al and the face's N", "shortest_distances_Å": {"its Al to the face's N": 2.03}, "states": {"the surface alone": {"bonded_neighbours_Å": {"N97": "H98 1.01, H99 1.01, Si63 1.72", "H99": "N97 1.01"}, "bader_charges_e": {"N97": -1.57, "H99": 0.38}, "gap_eV": {"r²SCAN+rVV10": 3.77, "HSE06-D3(BJ)": 4.4}, "band_edges_from_the_vacuum_eV": {"r²SCAN+rVV10": {"highest_filled": -4.53, "lowest_empty": -0.76}, "HSE06-D3(BJ)": {"highest_filled": -5.15, "lowest_empty": -0.75}}, "dipole_e_Å": 0.48}, "the free molecule": {"bonded_neighbours_Å": {"Al106": "H107 1.59, C108 1.95, C112 1.95"}, "bader_charges_e": {"Al106": 2.32}, "homo_lumo_gap_eV": {"r²SCAN+rVV10": 5.52, "HSE06-D3(BJ)": 6.16}}, "the bound molecule": {"bonded_neighbours_Å": {"N97": "H98 1.02, H99 1.02, Si63 1.81, Al106 2.03", "H99": "N97 1.02", "Al106": "H107 1.62, C108 1.98, C112 1.98, N97 2.03"}, "bader_charges_e": {"N97": -1.64, "H99": 0.4, "Al106": 2.39, "sum over the atoms from the gas": 0.01}, "gap_eV": {"r²SCAN+rVV10": 3.97, "HSE06-D3(BJ)": 4.76}, "dipole_e_Å": 0.01}}, "vibrations": {"method": "r²SCAN+rVV10, harmonic, with imaginary wavenumbers written as negative", "moving_atoms": "C2H9AlN", "zero_point_energy_less_the_reactants_eV": 0.11, "wavenumbers_per_cm": [3459, 3381, 3062, 3054, 3048, 3046, 2980, 2975, 1782, 1542, 1476, 1454, 1450, 1448, 1204, 1197, 1034, 1008, 769, 722, 702, 666, 618, 604, 565, 555, 531, 511, 435, 292, 195, 187, 187, 158, 138, 132, 86, 69, 54]}, "positions_Å": "Si63 1.47 4.24 12.33; N97 1.56 5.02 13.97; H98 1.11 5.93 13.91; H99 1.00 4.45 14.61; Al106 3.28 5.28 15.02; H107 4.50 5.47 13.97; C108 2.91 6.90 16.09; H109 3.59 6.95 16.95; H110 1.90 6.93 16.52; H111 3.06 7.83 15.54; C112 3.46 3.59 16.06; H113 3.51 2.69 15.44; H114 4.38 3.61 16.65; H115 2.64 3.45 16.77"}, "reactions": [{"sort": "exchange of its H with the face's N–H", "equation": "N–H* + AlHMe₂ → N–AlMe₂* + H₂", "reacting_bonds": {"where_the_path's_search_began": "at an NH₂ bonded to one Si, with the proton of a neighbour, an NH₂ bonded to one Si", "bonds_to_form": ["H104–H107", "Al106–N97"], "bonds_to_break": ["N103–H104", "Al106–H107"], "pairs_that_the_search_drew_together": ["H99–N103"], "bonds_free_to_break_or_stay": ["N97–H99"]}, "outcome": "One saddle was found on the path. At the path's start a proton had already moved. Driven back in DFT, that crossed a saddle at about -1.13 eV in r²SCAN+rVV10, which isn't clearly above the rest of the path.", "values": [{"quantity": "barrier, from the bound molecule to the highest saddle", "eV": {"r²SCAN+rVV10": 0.72, "HSE06-D3(BJ)": 0.81, "optB88-vdW": 0.72, "rev-vdW-DF2": 0.69, "ωB97M-V": 0.96}, "agreement": "The slab's 5 methods with dispersion span 0.27 eV, or 38% of r²SCAN+rVV10's value."}, {"quantity": "energy of the highest saddle, from the reactants apart", "eV": {"r²SCAN+rVV10": -1.15, "HSE06-D3(BJ)": -1.18, "optB88-vdW": -1.12, "rev-vdW-DF2": -1.01, "ωB97M-V": -0.92}, "agreement": "The slab's 5 methods with dispersion agree on the sign, and span 0.26 eV, or 23% of r²SCAN+rVV10's value."}, {"quantity": "energy of the path's last minimum, from the reactants apart. It lies near or above the products apart, and no barrier between the two is known", "eV": {"r²SCAN+rVV10": -1.25, "HSE06-D3(BJ)": -1.29, "optB88-vdW": -1.27, "rev-vdW-DF2": -1.12, "ωB97M-V": -1.2}, "agreement": "The slab's 5 methods with dispersion agree on the sign, and span 0.17 eV, or 14% of r²SCAN+rVV10's value."}, {"quantity": "reaction energy with the by-product in the gas, from the reactants apart", "eV": {"r²SCAN+rVV10": -2.1, "HSE06-D3(BJ)": -2.11, "optB88-vdW": -2.04, "rev-vdW-DF2": -1.93, "ωB97M-V": -2.03}, "agreement": "The slab's 5 methods with dispersion agree on the sign, and span 0.18 eV, or 9% of r²SCAN+rVV10's value."}], "states": [{"state": "the path's start", "is": "a minimum", "energy_eV": -1.28, "lengths_Å": {"H104–H107": 1.49, "Al106–N97": 1.88, "N103–H104": 1.07, "Al106–H107": 1.67, "H99–N103": 1.04, "N97–H99": 3.05}, "bonded_neighbours_Å": {"N97": "H98 1.02, Si63 1.69, Al106 1.88", "H99": "N103 1.04", "N103": "H105 1.02, H99 1.04, H104 1.07, Si71 1.82", "H104": "N103 1.07", "Al106": "H107 1.67, N97 1.88, C112 1.98, C108 2.01", "H107": "Al106 1.67"}, "bader_charges_e": {"N97": -1.96, "H99": 0.47, "N103": -1.44, "H104": 0.48, "Al106": 2.41, "H107": -0.75, "sum over the atoms from the gas": 0.04}, "gap_eV": {"r²SCAN+rVV10": 3.96, "HSE06-D3(BJ)": 4.72}, "dipole_e_Å": -0.18}, {"state": "the saddle", "is": "a saddle", "energy_eV": -1.15, "lengths_Å": {"H104–H107": 0.95, "Al106–N97": 1.84, "N103–H104": 1.41, "Al106–H107": 1.77, "H99–N103": 1.01, "N97–H99": 3.12}, "angles_deg": {"N103–H104–H107": 175, "Al106–H107–H104": 113, "H107–Al106–N97": 102, "H99–N97–Al106": 89}, "imaginary_wavenumber_per_cm": 485, "bonded_neighbours_Å": {"N97": "H98 1.02, Si63 1.71, Al106 1.84", "H99": "N103 1.01", "N103": "H99 1.01, H105 1.02, Si71 1.78", "H104": "H107 0.95", "Al106": "H107 1.77, N97 1.84, C112 1.97, C108 1.98", "H107": "H104 0.95, Al106 1.77"}, "bader_charges_e": {"N97": -1.96, "H99": 0.4, "N103": -1.45, "H104": 0.37, "Al106": 2.41, "H107": -0.54}, "gap_eV": {"r²SCAN+rVV10": 3.93, "HSE06-D3(BJ)": 4.67}, "dipole_e_Å": 0.1}, {"state": "the path's end", "is": "a minimum", "energy_eV": -1.25, "lengths_Å": {"H104–H107": 0.77, "Al106–N97": 1.81, "N103–H104": 2.09, "Al106–H107": 2.03, "H99–N103": 1.01, "N97–H99": 3.34}, "bonded_neighbours_Å": {"N97": "H98 1.02, Si63 1.72, Al106 1.81", "H99": "N103 1.01", "N103": "H99 1.01, H105 1.01, Si71 1.73", "H104": "H107 0.77", "Al106": "N97 1.81, C112 1.96, C108 1.96", "H107": "H104 0.77"}, "bader_charges_e": {"N97": -1.97, "H99": 0.38, "N103": -1.54, "H104": 0.14, "Al106": 2.41, "H107": -0.19}, "gap_eV": {"r²SCAN+rVV10": 3.83, "HSE06-D3(BJ)": 4.5}, "dipole_e_Å": 0.3}, {"state": "the surface after the step", "is": "a minimum", "lengths_Å": {"Al106–N97": 1.85, "H99–N103": 1.02, "N97–H99": 3.47}, "bonded_neighbours_Å": {"N97": "H98 1.01, Si63 1.70, Al106 1.85", "H99": "N103 1.02", "N103": "H99 1.02, H105 1.02, Si71 1.80, Al106 2.05", "Al106": "N97 1.85, N103 2.05, C108 1.97, C112 1.98"}, "bader_charges_e": {"N97": -1.97, "H99": 0.4, "N103": -1.63, "Al106": 2.44}, "gap_eV": {"r²SCAN+rVV10": 3.89, "HSE06-D3(BJ)": 4.6}, "band_edges_from_the_vacuum_eV": {"r²SCAN+rVV10": {"highest_filled": -5.17, "lowest_empty": -1.28}, "HSE06-D3(BJ)": {"highest_filled": -5.8, "lowest_empty": -1.2}}, "dipole_e_Å": 0.08, "other_bonds_since_the_reactants": "N103–Al106 formed"}, {"state": "the leaving gas", "is": "a molecule of H₂", "lengths_Å": {"H104–H107": 0.74}, "bonded_neighbours_Å": {"H104": "H107 0.74", "H107": "H104 0.74"}, "bader_charges_e": {"H104": 0.0, "H107": 0.0}, "homo_lumo_gap_eV": {"r²SCAN+rVV10": 10.91, "HSE06-D3(BJ)": 11.49}}], "vibrations_at_its_top": {"method": "r²SCAN+rVV10, harmonic, with imaginary wavenumbers written as negative", "moving_atoms": "C2H11AlN2", "zero_point_energy_less_the_reactants_eV": -0.0, "wavenumbers_per_cm": [3568, 3501, 3480, 3082, 3073, 3053, 3052, 2987, 2979, 1942, 1556, 1552, 1450, 1447, 1443, 1438, 1336, 1209, 1181, 1093, 1077, 876, 848, 825, 719, 705, 683, 629, 608, 599, 573, 530, 479, 464, 434, 299, 247, 243, 234, 214, 153, 140, 135, 105, 89, 56, 47, -445]}, "positions_Å": {"the saddle": "Si63 1.43 4.26 12.42; Si71 1.30 1.39 13.19; N97 1.29 4.84 14.02; H98 0.62 5.60 14.10; H99 0.08 2.16 15.08; N103 0.96 1.70 14.90; H104 1.98 2.55 15.37; H105 1.00 0.83 15.43; Al106 2.48 4.80 15.42; H107 2.71 3.06 15.67; C108 4.31 5.49 15.06; H109 4.63 5.35 14.03; H110 5.08 5.09 15.73; H111 4.26 6.57 15.23; C112 1.63 5.41 17.09; H113 0.70 4.89 17.31; H114 2.27 5.30 17.96; H115 1.38 6.48 17.04", "the surface after the step": "Si63 1.44 4.25 12.42; Si71 1.29 1.38 13.17; N97 1.37 4.72 14.05; H98 0.91 5.61 14.23; H99 -0.11 1.75 15.03; N103 0.89 1.79 14.87; H105 1.31 1.08 15.46; Al106 1.65 3.60 15.49; C108 3.50 3.06 15.92; H109 4.20 3.88 15.74; H110 3.81 2.21 15.30; H111 3.63 2.75 16.96; C112 0.47 4.11 16.99; H113 -0.59 4.23 16.72; H114 0.49 3.39 17.81; H115 0.78 5.07 17.43"}}, {"sort": "exchange of its Me with the face's N–H", "equation": "N–H* + AlHMe₂ → N–AlHMe* + CH₄", "reacting_bonds": {"where_the_path's_search_began": "at an NH₂ bonded to one Si, with the proton of a neighbour, an NH₂ bonded to one Si", "bonds_to_form": ["H104–C112", "Al106–N97"], "bonds_to_break": ["N103–H104", "Al106–C112"], "pairs_that_the_search_drew_together": ["H99–N103"], "bonds_free_to_break_or_stay": ["N97–H99"]}, "outcome": "One saddle was found on the path. At the path's start a proton had already moved. Driven back in DFT, that crossed a saddle at about -1.12 eV in r²SCAN+rVV10, which isn't clearly above the rest of the path.", "values": [{"quantity": "barrier, from the bound molecule to the highest saddle", "eV": {"r²SCAN+rVV10": 1.18, "HSE06-D3(BJ)": 1.26, "optB88-vdW": 1.21, "rev-vdW-DF2": 1.14, "ωB97M-V": 1.39}, "agreement": "The slab's 5 methods with dispersion span 0.25 eV, or 21% of r²SCAN+rVV10's value."}, {"quantity": "energy of the highest saddle, from the reactants apart", "eV": {"r²SCAN+rVV10": -0.7, "HSE06-D3(BJ)": -0.72, "optB88-vdW": -0.63, "rev-vdW-DF2": -0.56, "ωB97M-V": -0.49}, "agreement": "The slab's 5 methods with dispersion agree on the sign, and span 0.23 eV, or 33% of r²SCAN+rVV10's value."}, {"quantity": "reaction energy with all the products on the surface, from the reactants apart", "eV": {"r²SCAN+rVV10": -2.17, "HSE06-D3(BJ)": -2.28, "optB88-vdW": -2.15, "rev-vdW-DF2": -2.01, "ωB97M-V": -2.17}, "agreement": "The slab's 5 methods with dispersion agree on the sign, and span 0.27 eV, or 12% of r²SCAN+rVV10's value."}, {"quantity": "reaction energy with the by-product in the gas, from the reactants apart", "eV": {"r²SCAN+rVV10": -1.98, "HSE06-D3(BJ)": -2.07, "optB88-vdW": -1.92, "rev-vdW-DF2": -1.84, "ωB97M-V": -1.97}, "agreement": "The slab's 5 methods with dispersion agree on the sign, and span 0.23 eV, or 12% of r²SCAN+rVV10's value."}, {"quantity": "desorption energy of the by-product, which includes the surface's relaxation afterwards, with no barrier searched for", "eV": {"r²SCAN+rVV10": 0.19, "HSE06-D3(BJ)": 0.22, "optB88-vdW": 0.23, "rev-vdW-DF2": 0.17, "ωB97M-V": 0.21}, "agreement": "The slab's 5 methods with dispersion agree on the sign, and span 0.06 eV, or 32% of r²SCAN+rVV10's value."}], "states": [{"state": "the saddle", "is": "a saddle", "energy_eV": -0.7, "lengths_Å": {"H104–C112": 1.4, "Al106–N97": 1.85, "N103–H104": 1.34, "Al106–C112": 2.17, "H99–N103": 1.02, "N97–H99": 2.99}, "angles_deg": {"N103–H104–C112": 155, "Al106–C112–H104": 78, "C112–Al106–N97": 116, "H99–N97–Al106": 94}, "imaginary_wavenumber_per_cm": 1128, "bonded_neighbours_Å": {"N97": "H98 1.02, Si63 1.70, Al106 1.85", "H99": "N103 1.02", "N103": "H99 1.02, H105 1.02, H104 1.34, Si71 1.78", "H104": "N103 1.34, C112 1.40", "Al106": "H107 1.62, N97 1.85, C108 1.97, C112 2.17", "C112": "H115 1.09, H113 1.09, H114 1.10, H104 1.40, Al106 2.17"}, "bader_charges_e": {"N97": -1.97, "H99": 0.41, "N103": -1.45, "H104": 0.42, "Al106": 2.41, "C112": -0.61}, "gap_eV": {"r²SCAN+rVV10": 3.93, "HSE06-D3(BJ)": 4.64}, "dipole_e_Å": 0.18}, {"state": "the path's end", "is": "a minimum", "energy_eV": -2.17, "lengths_Å": {"H104–C112": 1.09, "Al106–N97": 1.86, "N103–H104": 3.09, "Al106–C112": 4.1, "H99–N103": 1.01, "N97–H99": 4.58}, "bonded_neighbours_Å": {"N97": "H98 1.01, Si63 1.70, Al106 1.86", "H99": "N103 1.01", "N103": "H105 1.01, H99 1.01, Si71 1.72", "H104": "C112 1.09", "Al106": "H107 1.62, N97 1.86, N57 2.12, C108 1.98", "C112": "H114 1.09, H115 1.09, H113 1.09, H104 1.09"}, "bader_charges_e": {"N97": -1.97, "H99": 0.38, "N103": -1.54, "H104": 0.02, "Al106": 2.42, "C112": -0.02}, "gap_eV": {"r²SCAN+rVV10": 4.05, "HSE06-D3(BJ)": 4.8}, "dipole_e_Å": 0.13, "other_bonds_since_the_reactants": "N57–Al106 formed"}, {"state": "the surface after the step", "is": "a minimum", "lengths_Å": {"Al106–N97": 1.86, "H99–N103": 1.01, "N97–H99": 4.56}, "bonded_neighbours_Å": {"N97": "H98 1.01, Si63 1.70, Al106 1.86", "H99": "N103 1.01", "N103": "H105 1.01, H99 1.01, Si71 1.73", "Al106": "H107 1.62, N97 1.86, N57 2.12, C108 1.98"}, "bader_charges_e": {"N97": -1.97, "H99": 0.38, "N103": -1.54, "Al106": 2.42}, "gap_eV": {"r²SCAN+rVV10": 4.04, "HSE06-D3(BJ)": 4.8}, "band_edges_from_the_vacuum_eV": {"r²SCAN+rVV10": {"highest_filled": -5.09, "lowest_empty": -1.05}, "HSE06-D3(BJ)": {"highest_filled": -5.72, "lowest_empty": -0.92}}, "dipole_e_Å": 0.12, "other_bonds_since_the_reactants": "N57–Al106 formed"}]}], "other_sorts_that_were_searched": [{"sort": "a reaction in which its Al–H bond parts", "equation": "AlHMe₂ → AlC₂H₆* + H*", "outcome": "In DFT its product fell back, with no barrier."}], "rates": {"about": "Rates are by transition-state theory, from each named method's energies on r²SCAN+rVV10's structures, with a value for each temperature. The spread is the range of the methods' logarithms. rev-vdW-DF2 and optB88-vdW are close kin, so their agreement shows little. Gases are ideal, with their translation, rigid rotation, symmetry number and spin. Calculated vibrations are r²SCAN+rVV10's harmonic ones, of the whole molecule and of the surface's light atoms that it engages. A small imaginary one counts as real, and any under 50 cm⁻¹ is raised to that. Estimated vibrations come from a rule of ours, which turns a gas's rigid motions into soft vibrations and is fitted to calculated ones, so their prefactors are only typical ones. On 919 calculated states, most of them outside that fit, it misses the free energy's thermal part by 12% on average (about 13-fold in a rate at 280 °C), and by far more with bulky ligands, so it's shifted to match a like calculated state where there is one. Every site is taken to cover 0.2 nm², to match the calculated one, to ignore its neighbours and to trap each molecule that strikes it while it's empty. Desorption follows from that by detailed balance. “At once” marks a constant over kT/h, about 10¹³ s⁻¹, where this theory fails and no spread is given. A reaction's rate is how fast an unreacted site is converted for good, if that were its only reaction. A product can fall back until its by-product leaves, or until a further step uses it up, which is assumed to take a second. Only the time that a site spends unreacted is counted, so a rate can exceed that step's. The rate includes the wait for a molecule, so it can't exceed the collisions, and methods that all reach that limit may still differ on the barrier. Tunnelling, other conformers and a weakly bound molecule's free gliding are left out, so the spread isn't the whole error. These are single steps on an ideal face, and not rates of growth.", "celsius": [150, 250, 350, 450], "gas_pressure_Pa": 10, "log10_collisions_with_a_site_per_second": [4.5, 4.5, 4.4, 4.4], "the_whole_molecule": {"vibrations": "calculated", "entropy_of_adsorption_J_per_mol_K_at_250_C_and_1_bar": -202, "desorption": {"log10_prefactor_per_second_at_250_C": 18.8, "arrhenius_activation_energy_eV_at_250_C": {"r²SCAN+rVV10": 1.75, "rev-vdW-DF2": 1.58, "optB88-vdW": 1.72, "HSE06-D3(BJ)": 1.86, "ωB97M-V": 1.76}, "log10_rate_constant_per_second": {"r²SCAN+rVV10": [-2.0, 2.0, 4.7, 6.6], "rev-vdW-DF2": [0.0, 3.6, 6.0, 7.8], "optB88-vdW": [-1.6, 2.3, 4.9, 6.8], "HSE06-D3(BJ)": [-3.3, 0.9, 3.8, 5.8], "ωB97M-V": [-2.1, 1.9, 4.6, 6.5], "spread": [3.3, 2.7, 2.2, 2.0]}}, "log10_share_of_sites_taken_if_it_did_not_react": {"r²SCAN+rVV10": [0.0, 0.0, -0.4, -2.2], "rev-vdW-DF2": [0.0, -0.1, -1.6, -3.4], "optB88-vdW": [0.0, 0.0, -0.6, -2.4], "HSE06-D3(BJ)": [0.0, 0.0, -0.1, -1.4], "ωB97M-V": [0.0, 0.0, -0.4, -2.1], "spread": [0.0, 0.1, 1.5, 2.0]}}, "reactions": [{"equation": "N–H* + AlHMe₂ → N–AlMe₂* + H₂", "vibrations": "calculated", "over_its_transition_state_from_the_bound_molecule": {"log10_prefactor_per_second_at_250_C": 13.0, "arrhenius_activation_energy_eV_at_250_C": {"r²SCAN+rVV10": 0.62, "rev-vdW-DF2": 0.59, "optB88-vdW": 0.62, "HSE06-D3(BJ)": 0.7, "ωB97M-V": 0.86}, "log10_rate_constant_per_second": {"r²SCAN+rVV10": [5.7, 7.1, 8.1, 8.8], "rev-vdW-DF2": [6.0, 7.3, 8.3, 8.9], "optB88-vdW": [5.7, 7.1, 8.0, 8.7], "HSE06-D3(BJ)": [4.7, 6.3, 7.4, 8.2], "ωB97M-V": [2.8, 4.8, 6.1, 7.1], "spread": [3.2, 2.5, 2.2, 1.8]}}, "log10_reverse_rate_constant_per_second": {"r²SCAN+rVV10": [11.0, 11.2, 11.2, 11.3], "rev-vdW-DF2": [10.8, 11.0, 11.1, 11.1], "optB88-vdW": [10.3, 10.6, 10.8, 10.9], "HSE06-D3(BJ)": [10.8, 10.9, 11.1, 11.1], "ωB97M-V": [8.9, 9.4, 9.8, 10.0], "spread": [2.1, 1.8, 1.4, 1.3]}, "log10_chance_that_a_colliding_molecule_reacts_before_it_leaves": {"r²SCAN+rVV10": [0.0, 0.0, 0.0, 0.0], "rev-vdW-DF2": [0.0, 0.0, 0.0, 0.0], "optB88-vdW": [0.0, 0.0, 0.0, 0.0], "HSE06-D3(BJ)": [0.0, 0.0, 0.0, 0.0], "ωB97M-V": [0.0, 0.0, 0.0, -0.1], "spread": [0.0, 0.0, 0.0, 0.1]}, "log10_rate_per_site_per_second_if_it_were_the_only_reaction": {"r²SCAN+rVV10": [4.5, 4.5, 4.4, 4.4], "rev-vdW-DF2": [4.5, 4.5, 4.4, 4.4], "optB88-vdW": [4.5, 4.5, 4.4, 4.4], "HSE06-D3(BJ)": [4.3, 4.5, 4.4, 4.4], "ωB97M-V": [2.8, 4.3, 4.4, 4.3], "spread": [1.7, 0.2, 0.0, 0.1]}}, {"equation": "N–H* + AlHMe₂ → N–AlHMe* + CH₄", "vibrations": "calculated and estimated", "over_its_transition_state_from_the_bound_molecule": {"log10_prefactor_per_second_at_250_C": 13.0, "log10_rate_constant_per_second": {"r²SCAN+rVV10": [0.3, 2.7, 4.4, 5.6], "rev-vdW-DF2": [0.7, 3.0, 4.6, 5.8], "optB88-vdW": [-0.1, 2.4, 4.1, 5.4], "HSE06-D3(BJ)": [-0.7, 1.9, 3.7, 5.0], "ωB97M-V": [-2.3, 0.6, 2.6, 4.0], "spread": [3.0, 2.4, 2.0, 1.8]}}, "log10_rate_per_site_per_second_if_it_were_the_only_reaction": {"r²SCAN+rVV10": [0.3, 2.7, 3.8, 3.3], "rev-vdW-DF2": [0.7, 3.0, 3.0, 2.4], "optB88-vdW": [-0.1, 2.4, 3.5, 2.9], "HSE06-D3(BJ)": [-0.7, 1.9, 3.5, 3.5], "ωB97M-V": [-2.3, 0.6, 2.2, 1.9], "spread": [3.0, 2.4, 1.6, 1.6]}}]}, "run_times": ["placing of the adsorbate's starts, by geometry alone: 3 s on 4 vCPUs (AMD EPYC).", "relaxations with a learned potential, and not DFT, 2 runs (115 atoms): 2 to 46 s each on one shared H100.", "anneals by molecular dynamics, and relaxations with a learned potential, and not DFT, 3 runs (110 to 115 atoms): 26 to 64 s each on one shared H100.", "search for poses with the learned potential PET-MAD-S 1.6.0 and D3 (115 atoms): 1,455 s on 16 vCPUs (AMD EPYC).", "r²SCAN+rVV10 relaxation, with the learned potential PET-MAD choosing the steps, 15 runs (105 to 115 atoms): 33 to 409 s each on 16 vCPUs (AMD EPYC, Intel Xeon).", "r²SCAN+rVV10 single point, with a search for lower electronic states, 18 runs (105 to 115 atoms): 35 to 254 s each on 16 vCPUs (AMD EPYC, Intel Xeon).", "r²SCAN+rVV10 relaxation of a molecule in the DFT code, with the learned potential PET-MAD choosing the steps, 3 runs (2 to 10 atoms): 35 to 53 s each on 8 vCPUs (Intel Xeon).", "r²SCAN+rVV10 single point of a molecule in the DFT code, with a search for lower electronic states, 3 runs (2 to 10 atoms): 37 to 91 s each on 8 vCPUs (Intel Xeon).", "search for the step's paths with the learned potential PET-MAD and D3(BJ), 2 runs (115 atoms): 4,351 to 5,290 s each on 16 vCPUs (AMD EPYC).", "first guesses at the step's saddles with the learned potential PET-MAD and D3(BJ), 2 runs (115 atoms): 532 to 632 s each on 16 vCPUs (AMD EPYC).", "searches for saddles and their ends with a learned potential, and not DFT, 6 runs (115 atoms): 29 to 177 s each on one shared H100.", "turning groups about their bonds, with no energies, 2 runs: 4 s each on 4 vCPUs (Intel Xeon).", "checks of the proposed structures with the learned potential PET-MAD and D3(BJ), 2 runs (115 atoms): 378 to 542 s each on 8 vCPUs (AMD EPYC).", "r²SCAN+rVV10 search for saddles and their ends in the DFT code, with the learned potential PET-MAD choosing the steps, 3 runs (115 atoms): 533 to 673 s each on 32 vCPUs (AMD EPYC, Intel Xeon).", "rev-vdW-DF2 single point of a molecule in the DFT code, with a search for lower electronic states, 3 runs (2 to 10 atoms): 18 to 30 s each on 8 vCPUs (AMD EPYC, Intel Xeon).", "optB88-vdW single point of a molecule in the DFT code, with a search for lower electronic states, 3 runs (2 to 10 atoms): 21 to 28 s each on 8 vCPUs (AMD EPYC, Intel Xeon).", "HSE06-D3(BJ) single point of a molecule in the DFT code, with a search for lower electronic states, 3 runs (2 to 10 atoms): 35 to 46 s each on 8 vCPUs (Intel Xeon).", "ωB97M-V single point of a molecule in the DFT code, with a search for lower electronic states, 3 runs (2 to 10 atoms): 106 to 251 s each on 8 vCPUs (Intel Xeon).", "rev-vdW-DF2 single point, with a search for lower electronic states, 2 runs (105 to 115 atoms): 24 to 38 s each on 16 vCPUs (AMD EPYC).", "optB88-vdW single point, with a search for lower electronic states, 2 runs (105 to 115 atoms): 27 to 43 s each on 16 vCPUs (AMD EPYC).", "HSE06-D3(BJ) single point, with a search for lower electronic states (105 atoms): 12 s on one H200.", "ωB97M-V single point, with a search for lower electronic states (105 atoms): 26 s on one H200.", "rev-vdW-DF2 single points on 4 structures in the DFT code, with a search for lower electronic states, 2 runs (115 atoms): 214 to 220 s each on 16 vCPUs (AMD EPYC).", "optB88-vdW single points on 4 structures in the DFT code, with a search for lower electronic states, 2 runs (115 atoms): 138 to 163 s each on 16 vCPUs (AMD EPYC).", "HSE06-D3(BJ) single points on 4 structures in the DFT code, with a search for lower electronic states, 2 runs (115 atoms): 433 to 521 s each on 16 vCPUs (AMD EPYC, Intel Xeon).", "ωB97M-V single points on 4 structures in the DFT code, with a search for lower electronic states, 2 runs (115 atoms): 3,069 to 4,696 s each on 16 vCPUs (Intel Xeon).", "r²SCAN+rVV10 force constants by finite differences in the DFT code, 8 runs (105 to 115 atoms): 129 to 731 s each on 16 vCPUs (AMD EPYC, Intel Xeon).", "r²SCAN+rVV10 force constants by finite differences in the DFT code, 2 runs (2 to 10 atoms): 35 to 370 s each on 8 vCPUs (AMD EPYC, Intel Xeon).", "HSE06-D3(BJ) single point, with a search for lower electronic states (115 atoms): 181 s on 16 vCPUs (AMD EPYC).", "ωB97M-V single point, with a search for lower electronic states (115 atoms): 627 s on 16 vCPUs (Intel Xeon).", "r²SCAN+rVV10 search for saddles and their ends in the DFT code, with the learned potential PET-MAD choosing the steps, 4 runs (115 atoms): 1,234 to 2,076 s each on 16 vCPUs (Intel Xeon)."]}